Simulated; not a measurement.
{"formula": "ScRhIrGa", "space_group": "F-43m", "property": "optical response and colour of a metal", "method": {"name": "r²SCAN", "program": "dft", "known_error": "In our tests on 21 metals, its reflectance near 633 nm missed the measured one by 4 percentage points in the median, but by 19 to 28 in copper, TiN and AuAl₂, and in an earlier test by 38 in VN."}, "notes": ["The spectrum is that of independent particles, without local fields or spin–orbit coupling. The free electrons' damping isn't calculated, but taken as 0.1 eV. The transitions between bands are smeared by 0.1 eV, and their lifetimes, which would smooth peaks and dips, are left out.", "A reflectance is a flat surface's at normal incidence, and the colour is that of its mirror reflection in daylight. They and ε are means over polarisations. The film is free-standing and has that mean ε, and the sunlight is AM1.5G. The sphere is far smaller than the wavelength, and a value for a range is a mean over photon energy. The dip is the lowest clear local minimum from 390 to 750 nm, and its place is only rough.", "The lowest plasmon is taken as the first energy at which ε₁ rises through zero with an ε₂ under 2, or under 5 if that zero is sharp. The strongest peak of energy loss can lie far higher. Over 8 eV ε₁ often grazes zero, so the plasmon can be many eV wide, and another zero could have counted. Its energy hasn't been tested against measurement."], "structure": {"cell": {"a": 6.201}, "sites": [["Sc", "4a", 0, 0, 0], ["Rh", "4c", 0.25, 0.25, 0.25], ["Ir", "4d", 0.75, 0.75, 0.75], ["Ga", "4b", 0.5, 0.5, 0.5]], "relaxed_in": "r²SCAN", "starting_structure": "a calculated one from the Open Quantum Materials Database"}, "values": {"unscreened_plasma_energy_of_free_electrons_eV": 2.78, "lowest_plasmon_eV": 14.49, "interband_onset_eV": null, "reflectance_percent": {"450 nm": 41, "550 nm": 46, "633 nm": 57, "650 nm": 58}, "permittivity_at_633_nm": {"ε1": -3.4, "ε2": 20}, "dip_in_reflectance": {"wavelength_nm": 410, "reflectance_percent": 37}, "interband_ε2": {"0.5 eV": 44, "0.75 eV": 46, "1 eV": 44, "1.25 eV": 36, "1.5 eV": 32, "2 eV": 18, "3 eV": 11, "5 eV": 16}, "plasmonic_quality_−ε1/ε2_at_633_nm": 0.17, "colour_CIELAB": {"L*": 75, "a*": 8, "b*": 6, "C*": 10}, "sunlight_absorbed_by_an_opaque_piece_percent": 45, "daylight_through_a_10_nm_film_percent": 32, "absorption_of_a_small_sphere_in_water_um2_per_um3": {"400 to 700 nm": 15, "700 to 1350 nm": 4.1}, "mean_interband_ε2_from_800_to_2500_nm": 41}, "ground_state": {"method": "r²SCAN", "program": "dft", "energy_above_hull_meV_per_atom": 0, "magnetic_order": "none"}, "notes_on_the_results": {"notes": ["The mean ε₁ first rises through zero at 0.31 eV, but with an ε₂ of 56 that is too damped to count as a plasmon. The lowest zero that is sharp, or has little loss, is the plasmon at 14.49 eV.", "Up to 8 eV, the mean ε₂ of the transitions between bands has local peaks of 46 at 0.8 eV and 16 at 5.1 eV. It is already over 1 at 0.3 eV, the lowest energy that is looked at, so no onset is given. A clear window, in which it stays under 1 just above the plasmon, is looked for only where the plasmon lies under 5 eV.", "Between 0.5 and 5 eV, a small sphere of it in water absorbs with its most prominent peak at 2.28 eV, where its cross-section for each volume is 19 μm² per μm³ and ε is 0.35 + 12i. By 5 eV that cross-section has risen further, to 31. The sphere's plasmon needs ε₁ near −3.5 and a small ε₂."]}, "run_times": {"this_property": ["r²SCAN single point with independent-particle optics (4 atoms, 1,024 k-points, 34 empty bands): 2.3 min on 4 vCPUs (AMD EPYC)."]}}